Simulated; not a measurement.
{"formula": "TiPd2Au2", "space_group": "P2_1/m", "property": "Bader charges", "method": {"name": "r²SCAN, with Bader's analysis of the density", "program": "our DFT code", "known_error": "In our tests on over 100 crystals, our DFT code's and VASP's mean charges of an element differed by 0.01 e in the median, and by about 0.3 e at most, in perchlorates, where our DFT code's match a calculation with all the electrons."}, "notes": ["Sites are numbered by element in the order of the structure's list, and are given only where an element's atoms differ by 0.05 e or more.", "A Bader charge is not an oxidation state: in a salt it's usually smaller, and in an alloy it also counts how the atoms share the space.", "Our own script averages the atoms' charges, and gives any maximum of the density on a bond between two like atoms of a non-metal or metalloid to those atoms.", "Electrons between the atoms, as in an electride, count as an atom's unless the density has a maximum there.", "The values leave out spin–orbit coupling."], "structure": {"cell": {"a": 4.923, "b": 4.624, "c": 7.374, "beta": 108.49}, "sites": [["Ti", "2e", 0.0697, 0.25, 0.3064], ["Pd", "2e", 0.666, 0.25, 0.5042], ["Pd", "2e", 0.8661, 0.25, 0.9063], ["Au", "2e", 0.2507, 0.25, 0.6967], ["Au", "2e", 0.4605, 0.25, 0.1094]], "relaxed_in": "r²SCAN", "starting_structure": "a calculated one from the Alexandria database"}, "values": {"mean_charges_e": {"Ti": 1.61, "Pd": -0.36, "Au": -0.45}, "charges_of_unlike_sites_e": {"Pd1": -0.41, "Pd2": -0.3, "Au1": -0.54, "Au2": -0.36}, "mean_basin_volumes_Å3": {"Ti": 9.8, "Pd": 16.6, "Au": 18.4}}, "ground_state": {"method": "r²SCAN", "program": "our DFT code", "energy_above_hull_meV_per_atom": 36, "magnetic_order": "none"}, "notes_on_the_results": {"notes": ["The remaining notes are on the crystal's structure and ground state.", "The crystal lies 36 meV per atom above another structure of this formula, one built by analogy with a form of TaPd₂Au₂, in space group C2/m."]}, "run_times": {"this_property": ["Our DFT code, r²SCAN single point with Bader charges (10 atoms, 576 k-points): 26 s on 16 vCPUs (Intel Xeon)."]}}